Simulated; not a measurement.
{"formula": "Sc2HfRh4Zn", "space_group": "R-3m", "property": "electric field gradients and quadrupole couplings", "method": {"name": "r²SCAN", "program": "dft", "known_error": "In our tests on 74 crystals, 83 quadrupole couplings of various elements lay typically 10% from the measured ones, and within 25% four times in five, though small ones can be far off."}, "notes": ["The gradients are for atoms at rest. Vzz is the tensor's principal value of largest size. A coupling is the size of eQVzz/h, for the isotope's tabulated quadrupole moment Q (Stone, IAEA, INDC(NDS)-0833, 2021). A site's number counts its element's sites in the structure's order.", "Spin–orbit coupling is left out, which can move the gradients at and beside Hf. In our tests it moved some heavy elements' by next to nothing, and Bi's in Bi₂Se₃ by over half."], "caution": "Some of these results are doubtful; see the notes after them.", "structure": {"cell": {"a": 4.475, "c": 21.9}, "sites": [["Sc", "6c", 0, 0, 0.243], ["Hf", "3a", 0, 0, 0], ["Rh", "6c", 0, 0, 0.1226], ["Rh", "6c", 0, 0, 0.3742], ["Zn", "3b", 0, 0, 0.5]], "relaxed_in": "r²SCAN", "starting_structure": "a calculated one from the Alexandria database"}, "values": {"sites": {"Sc": {"Vzz_1e21_V_per_m2": 0.46, "asymmetry": 0.0, "Vzz_axis": "along c (towards a neighbouring Rh)", "isotope": "45Sc", "quadrupole_coupling_size_MHz": 2.45, "highest_NQR_line_MHz": 0.525}, "Hf": {"Vzz_1e21_V_per_m2": 1.08, "asymmetry": 0.0, "isotope": "177Hf", "quadrupole_coupling_size_MHz": 88.3, "highest_NQR_line_MHz": 18.9}, "Rh1": {"Vzz_1e21_V_per_m2": 7.08, "asymmetry": 0.0}, "Rh2": {"Vzz_1e21_V_per_m2": -3.52, "asymmetry": 0.0}, "Zn": {"Vzz_1e21_V_per_m2": 0.03}}}, "ground_state": {"method": "r²SCAN", "program": "dft", "energy_above_hull_meV_per_atom": 21, "magnetic_order": "none"}, "notes_on_the_results": {"notes": ["At Hf, Rh1, Rh2 and Zn, a coarser mesh of k-points may change the gradient by up to a quarter, or by 0.04 × 10²¹ V/m² where it is small.", "At Zn the asymmetry comes out as 0.00, and 67Zn's coupling and highest NQR line as 0.08 and 0.024 MHz. Only Vzz is given as a value, and it shows only that the gradient is near zero, since in a metal so small a one may be mostly the k-mesh's noise."]}, "run_times": {"this_property": ["r²SCAN single point with electric field gradients (8 atoms, 2,916 k-points): 17 s on 16 vCPUs (AMD EPYC).", "r²SCAN single point with electric field gradients (8 atoms, 1,372 k-points): 26 s on 4 vCPUs (AMD EPYC).", "Together these used 6.3 vCPU-minutes."]}}